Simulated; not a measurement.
{"property": "capture of carriers at a defect's level", "host": "α-Al₂O₃", "formula": "Al2O3", "space_group": "R-3c", "defect": "Hf on a site of Al next to Mg on a site of Al", "symbol": "Hf_Al–Mg_Al", "level": "(+1/0)", "series": ["Capture at the levels of Hf_Al–Mg_Al in α-Al₂O₃", "Capture at the (+1/0) level of Hf_Al in α-Al₂O₃, alone and with a neighbouring defect", "Capture at the (+1/0) level of Mg_Al in α-Al₂O₃, alone and with a neighbouring defect"], "method": "Every value is calculated by DFT, and not measured, in our plane-wave PAW DFT code. Each is under its method's name: the screened hybrid HSE06; DD-r²SCAN, which is r²SCAN with a share of 1/ε∞ = 0.322 of unscreened exact exchange; the middle-range hybrid HISS; or plain r²SCAN, whose gap is too narrow. The cell has 190 sites, on r²SCAN's lattice, with one mean-value k-point and smooth cutoffs centred on 510 eV (HSE06 and HISS) and 540 eV (DD-r²SCAN and r²SCAN). Each charge's start came from a search of many sites, shapes and spins in r²SCAN and HSE06, on an earlier build. HSE06 relaxed those starts. To find two states that a downhill path joins, one charge's structure is then given the other charge and relaxed. Each method relaxed both states at those spins, and followed each along the line through the minima, with closed shells kept unpolarised. Lower electronic states were searched for at both minima's structures, and not at the other points. The points take a looser SCF tolerance than the default, which moved a test's energy by under 0.2 meV. Where the carrier leaves its orbital on the defect, the difference of the two curves is extended as a straight line. Levels have Kumagai and Oba's correction (Phys. Rev. B 89, 195205), and count from that method's own band edges. The ions beyond the cell are added, as a second vibration that a point charge displaces, to the relaxation energies, Huang–Rhys factors, light, barriers and cross-sections. Cross-sections follow Alkauskas, Yan and Van de Walle (Phys. Rev. B 90, 075202), on each method's anharmonic curves. All take HSE06's electron–phonon coupling with the bands within 26 meV of the edge, uncorrected for the cell's charge, and a point charge's Sommerfeld factor at HSE06's harmonic mean mass. That analysis is by our own code. There is no spin–orbit coupling, dispersion term, vibrational entropy or narrowing of the gap by vibrations.", "lab_check": {"result": "This kind missed most of the marks that were set before it was compared with measurements. Only its levels passed. The figures are HSE06's, mostly for Si, Ge and GaN, and no gate oxide or silicon nitride was checked.", "levels": "Passed in HSE06 and DD-r²SCAN, and missed in the other two. 55 of 57 were found, and missed by 0.13 eV on average (10% of the gap), and by up to 0.67. DD-r²SCAN's missed by 0.13, HISS's by 0.18 and r²SCAN's by 0.28. Differences within a host missed by 0.14 eV, which is 90% of their mean size, though those over 0.2 eV had the right sign in 93% of pairs. The only three in oxides (Ga₂O₃ and ZnO) were all about 0.4 eV too shallow (34 to 71% of their depth). HSE06's gaps of GaN and AlN are 8% too narrow, and the other hybrids' 5 to 16% too wide. Oxides' gaps may be further off.", "relaxation_energies": "Missed. 20 were too large by 0.17 eV on average (53% of the measured mean), as an offset and not a factor, and the other hybrids' were larger still. In GaN about 0.07 eV of that comes from how the measured ones are defined. Changes within a host were good to 28%, and those over 0.1 eV had the right sign in 96% of pairs. Ten phonon energies were 37% too low, largely as they leave out the ions beyond the cell.", "light": "Missed. All 16 energies were too low, by 0.45 eV on average (17%; DD-r²SCAN's missed by 12% and HISS's by 11%) and by up to 1.3 in ZnO, though changes over 0.2 eV within a host all had the right sign. Ten widths in GaN were within 11% on average, but their order was unreliable.", "cross_sections": "Missed badly. 30 of 44 got a value. The 16 that release under three times their relaxation energy were off by a median factor of 10, and by up to 10⁵. The other 14 were off by a median factor of about 6,000, and by up to 10¹⁰ or more, nearly all too low, as were all 7 at attractive centres.", "barriers": "Missed. The cross-sections' own had a value for only 11, which missed by 0.02 eV on average, or as much as their size. Of the 16 classical barriers on the curves, 8 were under 0.1 eV, and the rest were 0.12 to 2.3 eV. So a high barrier or a small cross-section here doesn't show that the real capture is slow."}, "known_error": "A random sample, of 69 levels of 25 defects, was repeated in HSE06 in a cell about twice as large, at one k-point. In gaps over 2 eV the levels moved by 0.3% of the gap on average, the relaxation energies by 1.5% of their mean and the barriers by 5% of theirs. In narrower gaps those were 1.3%, 7% and 27%, the last mostly in a few cases. Cross-sections typically moved under twofold, but at worst by over 10⁵ (in Ge). By the later, fuller set of those repeats, about one in nine distances between the minima, and one in seven Huang–Rhys factors, moved by 10% or more. Searching 26 crossings in all coordinates changed their barriers by about 20% of their mean, and lowered 5 by over 0.1 eV. In a small cell, VASP's HSE06 repeated 172 sums of the two relaxation energies to 0.3% of their mean in the wider gaps, and to 0.5% in the narrower. In one more it ended in another electronic state, and was 55% higher. A barrier that rests on an extended curve is rough. Searching 61 defects again, with three times the random moves, found a lower state at 7 of their 183 stable charges (4%).", "definitions": "Q is the mass-weighted distance along the straight line from the higher charge's minimum (x = 0) to the lower's (x = 1). A charge's relaxation energy is its energy at the other's structure above its own minimum. Its phonon energy is from the cell's curvature along Q about that minimum, and its Huang–Rhys factor counts the phonons in its relaxation. A barrier on the curves is the least classical energy at which the two states meet, with the carrier at its band's edge. Tunnelling or a crossing off the line can make a real activation energy far lower, and a repulsive centre's field adds to it. Marcus's is (released − λ)²/4λ, for the mean relaxation energy λ, where the two are within twofold. A capture is inverted if it releases more than the final charge's relaxation energy. Light's energies are vertical ones, between the level and that band's edge. They're given where they lie in the gap and both charges keep the carrier on the defect, and don't show that it glows. A width is at half height, for a Gaussian. It takes one vibration along the line for all those in the cell, and so is narrower than they would give wherever soft and stiff ones both take part. A cross-section is for direct capture by many phonons alone, into one final structure, and is the coefficient over √(3kT/m), with the density-of-states mass. It leaves out capture through excited or hydrogen-like states, other vibrations, Auger capture and light, so a real one can be far larger. The carrier is taken to be in its band, though many oxides trap holes by themselves. A host's atom between the sites, with an empty site beside it, has sometimes just swung aside by about 1 Å, with its bonds whole. A small v is a vacancy.", "notes_with_values_in_HSE06_unless_they_name_another_method": ["Some of these results are doubtful; see the notes after them."], "band_gap_eV": {"HSE06": 8.11, "DD-r²SCAN": 10.15, "HISS": 9.45, "r²SCAN": 7.15}, "level_above_valence_band_eV": {"HSE06": 0.38, "DD-r²SCAN": 1.37, "HISS": 0.83}, "distance_between_the_minima_u½Å": {"HSE06": 1.68, "DD-r²SCAN": 1.79, "HISS": 1.79}, "longest_move_of_an_atom_Å": {"HSE06": 0.2, "DD-r²SCAN": 0.16, "HISS": 0.16}, "part_of_each_relaxation_energy_from_ions_beyond_the_cell_eV": 0.39, "states": [{"charge": 1, "net_spin_μB": 1, "structure_in_HSE06": "One Hf lies on a 6-fold site of Al, with 6 O at 1.98 to 2.15 Å. One Mg lies on a 6-fold site of Al, with 6 O at 1.89 to 2.36 Å. Those two atoms are 2.85 Å apart.", "relaxation_is_a_rough_one_from_an_extended_curve_in": "HSE06, DD-r²SCAN and HISS", "relaxation_energy_eV": {"HSE06": 1.24, "DD-r²SCAN": 1.55, "HISS": 1.52}, "phonon_energy_meV": {"HSE06": 51, "DD-r²SCAN": 56, "HISS": 56}, "Huang_Rhys_factor": {"HSE06": 20.0, "DD-r²SCAN": 24.0, "HISS": 24.0}}, {"charge": 0, "net_spin_μB": 0, "structure_in_HSE06": "One Hf lies on a 6-fold site of Al, with 6 O at 1.95 to 2.15 Å. One Mg lies on a 6-fold site of Al, with 6 O at 1.90 to 2.14 Å. Those two atoms are 2.88 Å apart.", "relaxation_energy_eV": {"HSE06": 1.61, "DD-r²SCAN": 1.77, "HISS": 1.77}, "phonon_energy_meV": {"HSE06": 62, "DD-r²SCAN": 62, "HISS": 62}, "Huang_Rhys_factor": {"HSE06": 23.0, "DD-r²SCAN": 26.0, "HISS": 26.0}}], "electron_capture": {"reaction": "Hf_Al–Mg_Al(+1) + e⁻ → Hf_Al–Mg_Al(0)", "centre": "attractive", "energy_released_eV": {"HSE06": 7.74, "DD-r²SCAN": 8.78, "HISS": 8.62}, "barrier_on_the_curves_eV": {"HSE06": "over 2.5", "DD-r²SCAN": "over 2.5", "HISS": "over 2.5"}, "Marcus's_barrier_eV": {"HSE06": "over 2.5", "DD-r²SCAN": "over 2.5", "HISS": "over 2.5"}, "emitted_light_eV": {"HSE06": 6.12, "DD-r²SCAN": 7.01, "HISS": 6.85}, "its_width_at_0_K_eV": {"HSE06": 0.84, "DD-r²SCAN": 0.83, "HISS": 0.83}, "doubts_on_the_cross_section": "In HSE06 the capture releases over three times its relaxation energy, where one vibration gives far too little, and other routes usually take over. An attractive centre often captures much faster through its hydrogen-like states.", "direct_multiphonon_cross_section_at_300_K_cm²": {"HSE06": "under 1e-24", "DD-r²SCAN": "under 1e-24", "HISS": "under 1e-24"}, "in_HSE06": {"coupling_eV_per_u½Å": 0.012, "coupling_taken_at": "Hf_Al–Mg_Al(+1)", "Sommerfeld_factor_at_300_K": 10.0}}, "hole_capture": {"reaction": "Hf_Al–Mg_Al(0) + h⁺ → Hf_Al–Mg_Al(+1)", "centre": "neutral", "energy_released_eV": {"HSE06": 0.38, "DD-r²SCAN": 1.37, "HISS": 0.83}, "barrier_rests_on_an_extended_curve_in": "HSE06, DD-r²SCAN and HISS", "barrier_on_the_curves_eV": {"DD-r²SCAN": 0.01, "HISS": 0.09}, "Marcus's_barrier_eV": {"HSE06": 0.19, "DD-r²SCAN": 0.01, "HISS": 0.1}, "absorbed_light_that_frees_the_carrier_eV": {"HSE06": 1.99, "DD-r²SCAN": 3.14, "HISS": 2.6}, "direct_multiphonon_cross_section_at_300_K_cm²": {"HSE06": 9.4e-17, "DD-r²SCAN": 1.5e-14, "HISS": 1.2e-15}, "its_range_among_the_hybrids_in_decades": 2.2, "in_HSE06": {"coupling_eV_per_u½Å": 0.05, "coupling_taken_at": "Hf_Al–Mg_Al(+1)", "Sommerfeld_factor_at_300_K": 1.0, "coefficient_at_300_K_cm³_per_s": 7.5e-10, "cross_section_cm²": {"150 K": 5.4e-17, "450 K": 1.9e-16}, "its_activation_energy_near_300_K_eV": 0.04}}, "agreement_between_methods": {"the_level_lies": {"in the gap's lower half": "HSE06, DD-r²SCAN and HISS"}, "the_lower_barrier_on_the_curves_is": {"the hole's": "HSE06, DD-r²SCAN and HISS"}, "the_electron's_capture_is": {"inverted": "HSE06, DD-r²SCAN and HISS"}, "the_hole's_capture_is": {"not inverted": "HSE06, DD-r²SCAN and HISS"}, "range_of_λ_among_the_hybrids_as_percent_of_its_mean": 15}, "atoms_in_HSE06": {"orbital_that_takes_the_carrier": "By Löwdin's projections at x = 0.5 and one k-point, which can make like atoms differ, it has 47% on O10 (mostly p) and 23% on O12 (mostly p), and 9% on the half of the atoms that is furthest from the defect.", "bonds_and_near_distances_that_change_most_Å_from_+1_to_0": ["O10–Mg1 2.359 → 2.067", "O10–O12 2.37 → 2.66", "Al4–O12 2.073 → 1.952", "O10–Al2 1.941 → 1.842", "Al3–O13 1.864 → 1.958", "Al1–O10 2.024 → 1.933", "Al2–O11 1.912 → 2.002"], "columns": "atom | place at x = 0, in Å from the defect's middle | move to x = 1, in Å | moments at x = 0 and 1, in μB | Bader charges likewise", "nearest_atoms": ["Hf1 | -0.01 -1.38 0.38 | 0.01 0.01 -0.02 | 0.00 0.00 | 2.73 2.73", "Mg1 | 0.01 1.38 -0.38 | -0.02 0.06 0.07 | 0.01 0.00 | 1.74 1.74", "O1 | 0.98 2.84 -1.07 | 0.03 -0.01 -0.03 | 0.01 0.00 | -1.71 -1.72", "O2 | -1.78 1.48 -1.07 | 0.00 -0.02 -0.02 | 0.01 0.00 | -1.71 -1.72", "O3 | 0.77 -0.22 -1.16 | -0.01 0.03 0.00 | 0.00 0.00 | -1.62 -1.61", "O4 | -0.84 0.23 1.19 | -0.01 -0.05 0.01 | 0.01 0.00 | -1.58 -1.57", "O5 | 1.81 -1.51 1.15 | 0.01 -0.01 0.00 | 0.00 0.00 | -1.60 -1.60", "O6 | -0.99 -2.92 1.14 | 0.00 0.01 0.00 | 0.00 0.00 | -1.60 -1.61", "O7 | 1.44 1.37 1.16 | 0.04 -0.04 -0.01 | 0.02 0.00 | -1.70 -1.72", "O8 | -1.52 -1.44 -1.10 | 0.00 -0.01 -0.01 | 0.00 0.00 | -1.64 -1.64", "O9 | 0.78 -2.73 -1.09 | 0.01 0.00 -0.01 | 0.00 0.00 | -1.65 -1.65", "O10 | -0.87 2.77 1.31 | 0.10 -0.10 -0.14 | 0.56 0.00 | -1.21 -1.72", "Al1 | 0.01 1.36 2.48 | -0.03 0.03 -0.07 | 0.01 0.00 | 2.59 2.59", "Al2 | -2.47 2.72 0.22 | 0.09 -0.02 0.05 | 0.01 0.00 | 2.59 2.59", "Al3 | 0.07 4.20 1.98 | -0.07 -0.10 -0.03 | 0.01 0.00 | 2.59 2.59", "O11 | -3.89 2.73 -1.06 | 0.01 0.01 0.01 | 0.00 0.00 | -1.72 -1.72", "O12 | -1.48 4.04 3.22 | 0.01 0.06 0.08 | 0.27 0.00 | -1.50 -1.73", "O13 | 0.74 5.36 3.29 | -0.01 0.00 -0.01 | 0.00 0.00 | -1.73 -1.73", "Al4 | 0.04 4.06 4.63 | -0.04 0.02 -0.04 | 0.00 0.00 | 2.59 2.59"]}, "curves_in_HSE06": {"columns": "x | Q in u½Å | the cell's energy in eV above its own minimum, of Hf_Al–Mg_Al(+1) | of Hf_Al–Mg_Al(0). Brackets mark a point that the curve leaves out, as one charge's electrons are changing their state there or before it, and a dash one that wasn't obtained.", "points": ["-1.60 | -2.69 | 2.617 | 8.229", "-1.20 | -2.00 | 1.412 | 5.814", "-0.80 | -1.34 | 0.611 | 3.893", "-0.41 | -0.69 | 0.158 | 2.408", "0.00 | 0.00 | 0.000 | 1.218", "0.25 | 0.42 | 0.053 | 0.691", "0.50 | 0.84 | 0.196 | 0.311", "0.75 | 1.26 | (0.372) | 0.079", "1.00 | 1.68 | (0.464) | 0.000", "1.33 | 2.24 | (0.630) | 0.148", "1.67 | 2.80 | (1.084) | 0.615", "2.00 | 3.34 | (1.872) | 1.423", "2.32 | 3.89 | (3.059) | 2.634"]}, "host_crystal": {"primitive_cell_Å": ["-4.7596 0.0000 0.0000", "2.3798 -4.1219 0.0000", "-2.3798 1.3740 4.3321"], "supercell_matrix": [[-2, -3, -1], [0, 2, -1], [3, 0, -1]], "nearest_image_Å": 12.7, "means_over_directions_in_r²SCAN": {"optical_permittivity": 3.1, "static_permittivity": 10.1, "mean_longitudinal_optical_phonon_meV": 108}, "masses_of_one_band_and_valley_in_HSE06": {"electron": {"density_of_states": 0.38, "harmonic_mean": 0.38}, "hole": {"density_of_states": 2.1, "harmonic_mean": 0.9}}}, "notes_on_the_results": {"notes_with_values_in_HSE06_unless_they_name_another_method": ["This Hf_Al–Mg_Al(0) lies 0.04 eV above the lowest that was found at that charge. The level between the two charges' lowest states is at 0.34 eV from the valence band's edge.", "In r²SCAN a carrier spread over the cell on relaxing, so there are no values."]}, "run_times": ["HSE06 relaxation and search for lower electronic states in our DFT code, 3 runs (190 atoms): 22 to 41 s each on one H100.", "HSE06 in our DFT code: both charges' relaxations, the points of both curves, and the searches for lower electronic states (190 atoms): 192 s on one H100.", "HSE06 relaxation of the perfect supercell, and band edges in the primitive cell, in our DFT code (190 atoms): 22 s on one H200.", "HSE06 electron–phonon couplings with the band edges in our DFT code (190 atoms): 81 s on one H100.", "DD-r²SCAN in our DFT code: both charges' relaxations, the points of both curves, and the searches for lower electronic states (190 atoms): 249 s on one H100.", "DD-r²SCAN relaxation of the perfect supercell, and band edges in the primitive cell, in our DFT code (190 atoms): 14 s on one H200.", "HISS in our DFT code: both charges' relaxations, the points of both curves, and the searches for lower electronic states (190 atoms): 288 s on one H100.", "HISS relaxation of the perfect supercell, and band edges in the primitive cell, in our DFT code (190 atoms): 28 s on one H200.", "r²SCAN in our DFT code: both charges' relaxations, the points of both curves, and the searches for lower electronic states (190 atoms): 713 s on 32 vCPUs (Intel Xeon 6975P-C).", "r²SCAN relaxation of the perfect supercell, and band edges in the primitive cell, in our DFT code (190 atoms): 12 s on 32 vCPUs (AMD EPYC)."]}